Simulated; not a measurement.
{"formula": "Al2SiO4(OH)2", "space_group": "Pnma", "property": "the elastic constants, and the bulk, shear and Young's moduli", "method": {"name": "small strains, starting from the crystal as relaxed in optB88-vdW", "program": "VASP 6.6.1", "run_in": "optB88-vdW", "as_run": ["VASP strained the relaxed crystal, in optB88-vdW."], "in_general": "The cell is strained slightly along each independent direction, its atoms are relaxed, and the elastic constants are read from the stresses, in the ground state's own method and magnetic order. The moduli are Hill's means for a dense polycrystal at 0 K. They say how a perfect crystal gives at first, and nothing of when it yields or breaks. Our DFT code, VASP or ABINIT gives the forces and stresses, and our own scripts fit the constants to them. Outside our DFT code they also relax the atoms, and they correct VASP's stress for its cutoff.", "caveats": ["The real crystal has each H in one of two places at random. This is an ordered model of it."]}, "notes": ["VASP strained the relaxed crystal, in optB88-vdW."], "structure": {"cell": {"a": 9.023, "b": 8.588, "c": 4.693}, "sites": [["Al", "8d", 0.1301, 0.0804, 0.0954], ["H", "8d", 0.2233, 0.1375, 0.5533], ["Si", "4c", 0.4393, 0.25, 0.8986], ["O", "4c", 0.0297, 0.25, 0.2941], ["O", "4c", 0.2541, 0.25, 0.9293], ["O", "8d", 0.0075, 0.5947, 0.2129], ["O", "8d", 0.248, 0.5632, 0.9072]], "relaxed_in": "optB88-vdW", "starting_structure": "a calculated one from the Open Quantum Materials Database"}, "values": {"bulk_modulus_in_GPa": 155, "shear_modulus_in_GPa": 104, "Young's_modulus_in_GPa": 255}, "notes_on_the_results": {"notes": ["Elastic constants in GPa (atoms relaxed under strains of about 1%, x along a and y in the plane of a and b): C₁₁ = 334, C₁₂ = 79.9, C₁₃ = 116, C₂₂ = 274, C₂₃ = 70.0, C₃₃ = 269, C₄₄ = 108, C₅₅ = 118, C₆₆ = 95.9.", "A polycrystal, by Hill's mean: bulk modulus 155 GPa, shear modulus 104 GPa, Young's modulus 255 GPa, Poisson's ratio 0.23."]}, "run_times": {"this_calculation": ["The learned potential PET-OMat, finite-difference Hessian to precondition DFT's relaxation, 7 runs (44 atoms): 17 to 27 s each on 4 vCPUs (AMD EPYC), summing to 2.8 min.", "VASP, optB88-vdW relaxation in a fixed cell for the elastic constants, 7 runs (44 atoms, 54 k-points): from 5.2 min (3 steps) to 29 min (6 steps) on 32 vCPUs, summing to 93 min.", "Together these used 50 vCPU-hours."]}}